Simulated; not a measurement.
{"formula": "La2YSe3", "space_group": "P-3m1", "property": "electric field gradients and quadrupole couplings", "method": {"name": "r²SCAN+rVV10", "program": "dft", "known_error": "In our tests on 74 crystals, 83 quadrupole couplings of various elements lay typically 10% from the measured ones, and within 25% four times in five, though small ones can be far off."}, "notes": ["The gradients are for atoms at rest. Vzz is the tensor's principal value of largest size. A coupling is the size of eQVzz/h, for the isotope's tabulated quadrupole moment Q (Stone, IAEA, INDC(NDS)-0833, 2021). A site's number counts its element's sites in the structure's order."], "caution": "Some of these results are doubtful; see the notes after them.", "values": {"sites": {"La": {"Vzz_1e21_V_per_m2": -1.13, "asymmetry": 0.0, "Vzz_axis": "along c", "isotope": "139La", "quadrupole_coupling_size_MHz": 5.65, "highest_NQR_line_MHz": 1.21}, "Y": {"Vzz_1e21_V_per_m2": 0.48, "asymmetry": 0.0}, "Se1": {"Vzz_1e21_V_per_m2": 1.26, "asymmetry": 0.0}, "Se2": {"Vzz_1e21_V_per_m2": -1.07, "asymmetry": 0.0}}}, "structure": {"cell": {"a": 4.202, "c": 10.414}, "sites": [["La", "2d", "1/3", "2/3", 0.3286], ["Y", "1a", 0, 0, 0], ["Se", "1b", 0, 0, 0.5], ["Se", "2d", "1/3", "2/3", 0.8493]], "relaxed_in": "r²SCAN+rVV10", "starting_structure": "a calculated one from the Open Quantum Materials Database"}, "ground_state": {"method": "r²SCAN+rVV10", "program": "dft", "energy_above_hull_meV_per_atom": 2, "magnetic_order": "none"}, "notes_on_the_results": {"notes": ["At Y, Se1 and Se2, a coarser mesh of k-points may change the gradient by up to a quarter, or by 0.04 × 10²¹ V/m² where it is small."]}, "run_times": {"this_property": ["r²SCAN+rVV10 single point with electric field gradients, 2 runs (6 atoms): 9 s (1,125 k-points) and 13 s (2,904 k-points) on 16 vCPUs (AMD EPYC)."]}}